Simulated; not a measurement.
{"formula": "ZrFeSi2", "space_group": "Cmce", "property": "magnetic ground state among collinear orders", "method": {"name": "r²SCAN", "program": "dft", "known_error": "On metals of V to Ni other than oxides and halides in our tests, it told rightly whether a magnet has a net moment or is an antiferromagnet in 82 of 96, made strong magnets' net moments 14% too large on average, and gave moments to 13 of 22 that have no magnetic order. Its competing phases and elements may have used one too. Put on one zero, their energies agreed within 0.13 meV per atom in nine of ten, but about one magnetic run in fifty ended in another state."}, "notes": ["The moments are spins alone, and a site's is that within a sphere whose radius is about 0.4 of its atom's shortest bond.", "A label such as Zr1 counts that element's sites, in the structure's order.", "The polarisation is averaged over about 0.1 eV.", "Moments that are too large can reverse the polarisation's sign, as they do in iron.", "r²SCAN puts the magnetic metals Cr, Fe and Co too low in energy beside many of their compounds, so one that has been made can seem unstable, most of all where that element is among its competing phases.", "In our tests r²SCAN made most magnetic metals' net moments too large, a few by over half. A weak moment can be several times too large, and even a large one may not be real."], "caution": "Some of these results are doubtful; see the notes after them.", "structure": {"cell": {"a": 5.086, "b": 18.972, "c": 14.285}, "sites": [["Zr", "8f", 0, 0.0352, 0.174], ["Zr", "8f", 0, 0.1222, 0.9168], ["Zr", "8f", 0, 0.202, 0.6821], ["Fe", "8c", 0.25, 0.25, 0], ["Fe", "8e", 0.25, 0.1633, 0.25], ["Fe", "8f", 0, 0.0415, 0.6227], ["Si", "8d", 0.2406, 0, 0], ["Si", "8e", 0.25, 0.4169, 0.25], ["Si", "8f", 0, 0.0874, 0.3571], ["Si", "8f", 0, 0.1393, 0.5063], ["Si", "8f", 0, 0.1687, 0.1003], ["Si", "8f", 0, 0.2378, 0.3573]], "relaxed_in": "r²SCAN", "starting_structure": "a calculated one from the Materials Project"}, "values": {"magnetic_order": "ferrimagnetic", "kind_of_order_is_decided_in_this_method": false, "net_moment_μB_per_formula_unit": 0.04, "magnetisation_T": 0.009, "site_moments_μB": {"Zr1": [0.09, -0.04], "Zr2": [0.08, -0.08], "Fe1": [-1.81, -1.88], "Fe2": 1.96, "Fe3": [1.45, -1.45], "Si1": [0.03, -0.03]}, "spin_polarisation_at_fermi_level_percent": 0, "list_of_orders": [{"order": "the ground state's order (spins opposed in none of the Fe1–Fe1 pairs at 2.54 Å, none of the Fe3–Fe3 pairs at 3.85 Å, all of the Fe1–Fe2 pairs at 3.93 Å and all of the Fe3–Fe3 pairs at 4.43 Å)", "energy_meV_per_magnetic_atom": -4.8}, {"order": "spins opposed in none of the Fe1–Fe1 pairs at 2.54 Å, all of the Fe3–Fe3 pairs at 3.85 Å, all of the Fe1–Fe2 pairs at 3.93 Å and none of the Fe3–Fe3 pairs at 4.43 Å", "energy_meV_per_magnetic_atom": -1.5}, {"order": "spins opposed in none of the Fe1–Fe1 pairs at 2.54 Å, all of the Fe3–Fe3 pairs at 3.85 Å, all of the Fe1–Fe2 pairs at 3.93 Å and all of the Fe3–Fe3 pairs at 4.43 Å", "energy_meV_per_magnetic_atom": -1.4}, {"order": "parallel spins", "energy_meV_per_magnetic_atom": 0}, {"order": "spins opposed in all of the Fe1–Fe1 pairs at 2.54 Å, none of the Fe3–Fe3 pairs at 3.85 Å, half of the Fe1–Fe2 pairs at 3.93 Å and none of the Fe3–Fe3 pairs at 4.43 Å", "energy_meV_per_magnetic_atom": 52}]}, "ground_state": {"method": "r²SCAN", "program": "dft", "energy_above_hull_meV_per_atom": 32}, "notes_on_the_results": {"notes": ["Another order lies about as low in the rougher runs, and the net moment is small, so the kind of order isn't decided.", "By their coarse meshes of k-points, the list's energies can be several meV off.", "Spins are parallel out to 3.84 Å, and opposed in all of the Fe1–Fe2 pairs at 3.93 Å and in all of the Fe3–Fe3 pairs at 4.44 Å.", "This is the lowest state found from 78 collinear starts. The list's distances and energies, per Fe, are from rougher runs with fewer k-points, on the structure relaxed from parallel spins. With the two compared states relaxed and with the full k-points, this state lies 7.7 meV per Fe below parallel spins. The list leaves out further states, from −0.7 up.", "In its magnetic order, a distortion shifts atoms by up to 0.02 Å, which is averaged out in the structure that is given."]}}